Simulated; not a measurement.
{"formula": "Tl2NdTbSe4", "space_group": "P2/m", "property": "refractive index and optical absorption", "method": {"name": "r²SCAN+rVV10 by independent particles, moved to HSE06's gap, without excitons, local fields, phonons or spin–orbit coupling", "program": "our DFT code", "known_error": "We have no test with 4f electrons held in the core, and in our tests on 54 other crystals with direct gaps over 1.2 eV, it missed the refractive index measured below the gap by 3% on average."}, "notes": ["If p, d or f levels of Tl form a band edge, spin–orbit coupling mixes them, which can brighten a weak or forbidden transition, though not one that parity forbids, and can shrink the spread between polarisations. The 4f electrons of Nd and Tb are held in the core, so every transition from or to them is missing, and the real crystal can absorb light below these onsets.", "The onsets share the error of HSE06's gap. In our tests on six semiconductors with 4f electrons in the core, HSE06's gap was narrower than the measured one, mostly an edge of absorption, by 0.35 eV on average and by up to 0.6.", "Coordinates of k are in the reciprocal axes of the conventional cell.", "The remaining notes are on the crystal's structure and ground state.", "Nd and Tb are calculated as trivalent, with their 4f electrons held in the core, so those moments and levels are left out. Their PAW files are pslibrary's, regenerated with an added f projector that was set by agreement with VASP.", "The gap in r²SCAN+rVV10 is typically 20 to 30% too narrow, by our tests.", "The ground state's values with spin–orbit coupling are our DFT code's without it, plus the changes that VASP finds in r²SCAN, since our DFT code can't add it with our PAW files that hold 4f electrons in the core."], "caution": "Some of these results are doubtful; see the notes after them.", "values": {"refractive_index_at_long_wavelengths": 2.74, "electronic_permittivity": 7.48, "refractive_index_at_589_nm": 3.0, "refractive_index_at_589_nm_by_polarisation": {"along b": 2.97, "along a": 2.98, "perpendicular to the ab plane": 3.05}, "birefringence_at_long_wavelengths": 0.063, "birefringence_at_589_nm": 0.081, "abbe_number": null, "onset_of_direct_absorption_at_1_per_μm_eV": 2.69, "onset_above_band_gap_eV": 1.1, "onset_of_direct_absorption_at_10_per_μm_eV": 3.46, "direct_absorption_at_589_nm_per_μm": 0.027, "efficiency_of_an_ideal_solar_cell_0.5_μm_thick_by_direct_absorption_percent": 5.6}, "structure": {"cell": {"a": 7.299, "b": 4.212, "c": 8.054, "beta": 107.56}, "sites": [["Tl", "1a", 0, 0, 0], ["Tl", "1e", 0.5, 0.5, 0], ["Nd", "1f", 0, 0.5, 0.5], ["Tb", "1g", 0.5, 0, 0.5], ["Se", "2m", 0.2441, 0, 0.7118], ["Se", "2n", 0.2705, 0.5, 0.2915]], "relaxed_in": "r²SCAN+rVV10", "starting_structure": "a calculated one from the Alexandria database"}, "ground_state": {"method": "r²SCAN+rVV10", "program": "our DFT code", "energy_above_hull_meV_per_atom": 3, "magnetic_order_without_4f_moments": "none"}, "notes_on_the_results": {"notes": ["Every transition is moved up by 0.32 eV, which makes the least direct gap 1.74 eV, as in HSE06. The band gap in HSE06 is 1.59 eV, and without phonons nothing is absorbed between the two.", "The transition across r²SCAN+rVV10's least direct gap, at the zone-boundary point k = (0, 0, 0.5), is weak: its Kane energy 2|p|²/m is 0.03 eV, as a mean over polarisations. The first transition at that point whose mean Kane energy is 1 eV or more lies 1.76 eV higher.", "Direct absorption that is under 1 per μm, but can still matter in a thick piece, begins at the least direct gap of 1.74 eV.", "Some polarisation reaches 1 per μm at 2.63 eV, and at 2.79 eV all of them do, a spread of 0.16 eV. The first polarisation lies nearly perpendicular to the ab plane and the last along b, 90° apart.", "Up to 9 eV, the mean ε₂, smoothed by 0.1 eV, has peaks of 13 at 3.9 eV, 15 at 4.9 eV and 3.3 at 8.2 eV.", "Light of 589 nm lies above the direct gap, so the index there is the real part of a complex one, which we haven't tested and which can change fast with the wavelength. The mean index rises by 0.2655 from 656 to 486 nm, for an Abbe number of 7.5, which doesn't count, since the crystal absorbs at or near those wavelengths.", "Sunlight (AM1.5G) offers 25.7 mA/cm² above the band gap of 1.59 eV, of which a film 500 nm thick on a mirror, with no reflection at its front, absorbs 4.8 by direct transitions. With only the radiative loss of a perfect absorber with that gap, a film's efficiency would be 5.6%."]}, "run_times": {"this_property": ["Our DFT code, HSE06 single point with band energies (8 atoms, 72 k-points, bands at 4 k-points): 2.8 min on 16 vCPUs (Intel Xeon).", "Our DFT code, r²SCAN+rVV10 single point with independent-particle optics (8 atoms, 72 k-points, 36-point k-mesh for the optics, 108 bands, k·p interpolation between the k-points): 97 s on 4 vCPUs (Intel Xeon).", "Our DFT code, r²SCAN+rVV10 single point with independent-particle optics (8 atoms, 72 k-points, 1 k-point for the optics, 24 empty bands): 38 s on 4 vCPUs (Intel Xeon).", "Together these used 54 vCPU-minutes."]}}